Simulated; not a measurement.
{"subject": "Diffusion of one Al adatom on Cu(110) under 1.5% of biaxial tension", "series": ["Adatoms on Cu(110) under 1.5% of biaxial tension, in which the adatom changes", "Al adatoms on Cu(110), under strain, in which the biaxial strain changes"], "substrate": "The cell has Cu₈₄ and one adatom, in 10.22 × 10.84 Å at 90°, and is 23.1 Å high. It was cut from the fcc crystal (a = 3.561 Å in r²SCAN+rVV10), with close-packed rows along x, and its lowest 36 atoms are held. The clean slab was relaxed in each semilocal method, also from one random shake, which found nothing lower by over 0.02 eV. No other reconstruction was tried, whatever the real face does.", "method": {"r²SCAN+rVV10": "Plane-wave PAW in the DFT code, with a cutoff of 450 eV (the middle of a smooth one), 3 × 3 k-points centred on Γ, Gaussian smearing of 0.15 eV extrapolated to zero, and a dipole correction. Sites and saddles were run without spin, unless a test of each found a lower magnetic state. Each site and saddle is converged to 0.03 eV/Å on DFT's own forces, and each saddle's DFT curvature along its path is negative or nearly zero, unless a doubt says otherwise. Forces had an SCF tolerance of 1e-6 eV an atom, which is looser than the default. Each energy had the default, and the program's search for lower electronic states.", "PBEsol": "Converged in the same way at its own lattice constant (+0.1%), with a cutoff of 420 eV. Its points began at r²SCAN+rVV10's, and it had no search of its own for other sites or paths.", "RPBE": "Converged in the same way at its own lattice constant (+3.2%), with a cutoff of 420 eV. Its points began at r²SCAN+rVV10's, and it had no search of its own for other sites or paths.", "search": "The learned potential PET-MAD-S v1.6.0 and then PET-OMAD-S v1.0.0, corrected to this case's 17 r²SCAN+rVV10 points, proposed the structures. From 7 unlike places it found 1 site and traced 2 paths between sites, and 2 exchanges with one surface atom, of which DFT followed the lowest if it came within about 0.6 eV of the hops. Every energy here is DFT's, but which sites a saddle joins, and the stability of each point in other directions, rest on that corrected potential.", "left_out": "The energies have no zero-point or thermal part, and no spin–orbit coupling. The cell is neutral, and the surface has no defects but those named."}, "known_errors": ["No measurement on a strained, capped, alloyed or partly covered metal was compared. Against 87 measured barriers on flat faces, mostly of metals, r²SCAN+rVV10's median error is 26% (0.08 eV), more often too high than too low, which misses our mark of 20%. Between cases that share an adatom or a substrate and differ by over 0.1 eV, it has the right order in 169 of 186 pairs, with a mean error of 47% of the mean difference. The measurements have errors too, and those of different laboratories sometimes differ severalfold. On the 67 that all three have, the median errors are 25% in r²SCAN+rVV10, 26% in PBEsol and 19% in RPBE.", "Against 26 measured adsorption energies of metal atoms, nearly all on metals, r²SCAN+rVV10's median error is 26% (0.53 eV; always guessing the measured median gives 15%), and it binds too strongly in 21. That misses our mark of 10%.", "A harder search from other starts, begun on another potential, was made for 24 random cases of this sort. It changed none of 31 barriers by over 0.03 eV, and 2 more had a value in only one of the searches. Rearranged structures are only met by chance, and it met one over 0.1 eV below the usual search's lowest in 1 of those cases. In one its lowest site was 1.6 eV (20%) higher.", "In 15 random cases on flat metals, two more layers with a finer k-mesh and more vacuum changed barriers by a mean of 0.01 eV (2% of their mean size) and at most 0.03 eV, and adsorption energies by a mean of 0.04 eV (1% or less of their mean size) and at most 0.14 eV. In 1 case the larger cell gave no barrier. In one more the two cells' lowest sites were unlike structures, 2.8 eV apart.", "In 11 random cases on flat metals, a wider cell changed barriers by a mean of 0.01 eV (3% of their mean size) and at most 0.07 eV, and adsorption energies by a mean of 0.04 eV (1% of their mean size) and at most 0.11 eV. In one more the two cells' lowest sites were unlike structures, 1.1 eV apart."], "meanings": "An adsorption energy is from the clean slab and the free atom, and is negative where the atom binds. A barrier for hopping is the highest saddle on the lowest route that was found from the adatom's lowest site to a copy of it, less that site's energy. A structure counts as rearranged, and not as a site, if an atom of the slab has left its place, or if the adatom lies over 2 Å below where it would touch the slab from above (by covalent radii). In an exchange the adatom takes a surface atom's place, and that atom becomes the adatom. Its barrier also counts from the lowest site.", "energies_eV": {"barrier for hopping, in the easiest direction": {"r²SCAN+rVV10": 0.197, "PBEsol": 0.203, "RPBE": 0.191}, "barrier for hopping, in any other direction": {"r²SCAN+rVV10": 1.133, "PBEsol": 1.139, "RPBE": 0.971}, "barrier for exchange with a surface atom": {"r²SCAN+rVV10": 0.222, "PBEsol": 0.222, "RPBE": 0.174}, "adsorption energy": {"r²SCAN+rVV10": -4.088, "PBEsol": -4.162, "RPBE": -3.321}}, "agreement_between_methods": ["The barrier for hopping spans 0.012 eV among these 3 methods, or 6% of their mean size.", "The adsorption energy spans 0.841 eV among these 3 methods, or 22% of their mean size.", "Of the easiest hop and exchange, the easiest hop is lower in r²SCAN+rVV10, while the two lie within 0.02 eV in PBEsol and RPBE.", "They agree on the sign of each energy that more than one of them gives."], "rates_per_second": {"about": "At 25, 100, 250 and 400 °C, for crossing one copy of that saddle from the site that its barrier counts from, by transition-state theory with no tunnelling or recrossing. Every method takes r²SCAN+rVV10's prefactors, which treat the adatom alone, on a held slab, as a quantum harmonic oscillator. The prefactors haven't been checked against measurements, and an error of 0.1 eV in a barrier changes a rate 49-fold at 25 °C and 5.6-fold at 400 °C.", "hopping, in the easiest direction": {"prefactor": "3.3e12, 3.3e12, 3.4e12, 3.4e12 (from vibrations of 4.0, 6.9 and 7.5 THz at the site, and 7.0 and 8.7 THz across the saddle)", "r²SCAN+rVV10": "1.6e9, 7.3e9, 4.2e10, 1.1e11", "PBEsol": "1.2e9, 6.1e9, 3.7e10, 1.0e11", "RPBE": "2.0e9, 8.8e9, 4.8e10, 1.2e11", "fastest_over_slowest": "1.6, 1.5, 1.3, 1.2"}, "hopping, in any other direction": {"prefactor": "6.2e12, 6.1e12, 6.0e12, 6.0e12 (from vibrations of 4.0, 6.9 and 7.5 THz at the site, and 4.7 and 7.4 THz across the saddle)", "r²SCAN+rVV10": "4.4e-7, 3.1e-3, 7.3e1, 2.0e4", "PBEsol": "3.5e-7, 2.5e-3, 6.4e1, 1.8e4", "RPBE": "2.4e-4, 4.7e-1, 2.7e3, 3.2e5", "fastest_over_slowest": "6.9e2, 1.9e2, 42, 18"}, "exchange with a surface atom": {"prefactor": "3.3e12, 3.3e12, 3.4e12, 3.4e12 (assumed to be that for hopping in the easiest direction, so these rates may be tenfold off or more)", "note": "The barrier is under 3 kT from 400 °C in RPBE. The motion is then no longer by separate hops, and the rate is only a scale.", "r²SCAN+rVV10": "5.9e8, 3.4e9, 2.4e10, 7.3e10", "PBEsol": "5.9e8, 3.4e9, 2.4e10, 7.3e10", "RPBE": "3.8e9, 1.5e10, 7.1e10, 1.7e11", "fastest_over_slowest": "6.5, 4.4, 2.9, 2.3"}}, "routes_in_r²SCAN+rVV10": {"barrier for hopping, in the easiest direction": "The route runs along the close-packed rows. On the corrected potential the route has 1 move, of 2.6 Å, and advances by (-2.6, 0.0) Å.", "barrier for hopping, in any other direction": "The route runs across the close-packed rows. On the corrected potential the route has 1 move, of 3.6 Å, and advances by (0.0, -3.6) Å.", "barrier for exchange with a surface atom": "On the corrected potential the Cu atom that is pushed out ends 4.5 Å from where the adatom was, across the close-packed rows."}, "sites_and_saddles_in_r²SCAN+rVV10": {"lowest site": {"place": "a hollow of the trough", "nearest_neighbours_A": "1 Cu at 2.40, 4 Cu at 2.49", "height_over_the_clean_slab's_outermost_atom_A": 1.17, "most_displaced_atom_of_the_slab": "Cu, by 0.13 Å", "adatom's_Bader_charge_e": 0.99, "adatom's_Hirshfeld_moment_muB": 0.0, "change_in_the_work_function_eV": 0.01, "atoms_around_the_adatom_A": "Al 0.00 0.00 0.00; Cu 0.00 0.00 -2.40; Cu 1.26 -1.83 -1.12; Cu 1.26 1.83 -1.12; Cu -1.27 -1.83 -1.13; Cu -1.27 1.83 -1.12; Cu 2.55 0.00 -2.25; Cu -2.56 0.00 -2.25"}, "saddle of the hop in the easiest direction": {"energy_over_the_lowest_site_eV": 0.197, "place": "a long bridge, in the trough", "nearest_neighbours_A": "1 Cu at 2.31, 1 Cu at 2.32, 2 Cu at 2.53", "height_over_the_clean_slab's_outermost_atom_A": 1.1, "most_displaced_atom_of_the_slab": "Cu, by 0.25 Å", "adatom's_Bader_charge_e": 1.11, "adatom's_Hirshfeld_moment_muB": 0.0, "change_in_the_work_function_eV": -0.03, "adatom's_rough_share_of_the_motion_along_the_path": 0.84, "atoms_around_the_adatom_A": "Al 0.00 0.00 0.00; Cu 0.00 -2.05 -1.07; Cu 0.00 2.05 -1.07; Cu -1.27 0.00 -2.19; Cu 1.27 0.00 -2.19; Cu 2.51 -1.81 -1.06; Cu -2.51 -1.81 -1.06; Cu 2.51 1.81 -1.06; Cu -2.51 1.81 -1.06; Cu 0.00 -1.82 -3.49; Cu 0.00 1.82 -3.50"}, "saddle of the hop in another direction": {"energy_over_the_lowest_site_eV": 1.133, "place": "a short bridge, on a row", "nearest_neighbours_A": "2 Cu at 2.35", "height_over_the_clean_slab's_outermost_atom_A": 1.92, "most_displaced_atom_of_the_slab": "Cu, by 0.07 Å", "adatom's_Bader_charge_e": 0.77, "adatom's_Hirshfeld_moment_muB": 0.0, "change_in_the_work_function_eV": -0.13, "adatom's_rough_share_of_the_motion_along_the_path": 0.98, "atoms_around_the_adatom_A": "Al 0.00 0.00 0.00; Cu 1.34 0.01 -1.93; Cu -1.35 0.01 -1.93; Cu 0.00 -1.80 -3.02; Cu 0.00 1.81 -3.02; Cu 1.28 -3.60 -1.92; Cu -1.28 -3.60 -1.92; Cu 3.83 0.01 -1.90; Cu -3.84 0.01 -1.91; Cu 1.27 3.62 -1.92; Cu -1.28 3.62 -1.92"}, "saddle of the exchange": {"energy_over_the_lowest_site_eV": 0.222, "nearest_neighbours_A": "1 Cu at 2.33, 2 Cu at 2.40, 1 Cu at 2.58, 1 Cu at 2.68", "height_over_the_clean_slab's_outermost_atom_A": 0.92, "most_displaced_atom_of_the_slab": "Cu, by 0.81 Å", "adatom's_Bader_charge_e": 1.15, "adatom's_Hirshfeld_moment_muB": 0.0, "change_in_the_work_function_eV": -0.02, "adatom's_rough_share_of_the_motion_along_the_path": 0.37, "atoms_around_the_adatom_A": "Al 0.00 0.00 0.00; Cu -0.37 -2.23 -0.55; Cu -0.34 2.19 -0.91; Cu 1.00 0.36 -2.15; Cu -1.60 0.30 -2.00; Cu 2.05 -1.47 -0.88; Cu 2.18 2.08 -0.89; Cu -2.80 -1.53 -0.88; Cu -0.32 -1.52 -3.23; Cu -2.88 2.12 -0.90; Cu -0.33 2.14 -3.34; Cu 3.51 0.29 -2.02; Cu 1.00 -3.37 -2.11"}, "end of the exchange": {"nearest_neighbours_A": "1 Cu at 2.48, 1 Cu at 2.49, 1 Cu at 2.51, 1 Cu at 2.52, 1 Cu at 2.56, 2 Cu at 2.57, 1 Cu at 2.63", "height_over_the_clean_slab's_outermost_atom_A": 0.11, "most_displaced_atom_of_the_slab": "Cu, by 2.50 Å, with its neighbours 1 Cu at 2.31, 1 Cu at 2.44, 1 Cu at 2.45, 1 Cu at 2.48, 1 Al at 2.48 Å", "place": "in the place of the atom that it pushed out", "adatom's_Bader_charge_e": 1.36, "adatom's_Hirshfeld_moment_muB": 0.0, "change_in_the_work_function_eV": -0.11, "atoms_around_the_adatom_A": "Al 0.00 0.00 0.00; Cu -1.34 -1.85 0.98; Cu 1.28 1.76 -1.21; Cu -1.28 1.78 -1.22; Cu 0.00 -0.04 -2.52; Cu 1.29 -1.86 -1.21; Cu -2.56 -0.02 -0.07; Cu 2.56 -0.04 -0.10; Cu -1.28 -1.87 -1.33; Cu 0.00 3.57 -0.11; Cu -2.56 -0.04 -2.51; Cu 2.56 -0.05 -2.52; Cu -0.01 -3.67 -0.08"}}, "clean_surface": {"work_function_eV": {"r²SCAN+rVV10": 4.48, "PBEsol": 4.52, "RPBE": 4.22}, "top_layer's_d_band_centre_from_the_Fermi_level_eV": {"r²SCAN+rVV10": {"Cu": -2.39}}}, "free_atom": {"moment_muB": {"r²SCAN+rVV10": 1.0, "PBEsol": 1.0, "RPBE": 1.0}}, "run_times": ["r²SCAN+rVV10 relaxation of a bulk metal in the DFT code (1 atoms): 8 s on 8 vCPUs (AMD EPYC).", "r²SCAN+rVV10 relaxation of a clean slab (84 atoms): 419 s on 16 vCPUs (AMD EPYC).", "search for sites and paths on the learned potential PET-MAD-S v1.6.0 (85 atoms): 128 s on 8 vCPUs (Intel Xeon).", "r²SCAN+rVV10 single points that steer the search in the DFT code, 3 runs (85 atoms): 17 to 19 s each on one H100.", "search for sites and paths on the learned potential PET-OMAD-S v1.0.0, corrected to the DFT points so far, 2 runs (85 atoms): 152 to 204 s each on 8 vCPUs (AMD EPYC, Intel Xeon).", "r²SCAN+rVV10 points that settle a minimum, and its search for lower states, in the DFT code, 2 runs (85 atoms): 41 to 42 s each on one H100.", "r²SCAN+rVV10 points that settle a saddle, and its search for lower states, in the DFT code, 3 runs (85 atoms): 42 to 46 s each on one H100.", "r²SCAN+rVV10 single point of a clean slab, with the search for lower states, in the DFT code (84 atoms): 804 s on 16 vCPUs (AMD EPYC).", "r²SCAN+rVV10 states of a free atom in the DFT code (1 atoms): 222 s on 8 vCPUs (AMD EPYC).", "r²SCAN+rVV10 single points for the adatom's vibrations in the DFT code, 3 runs (85 atoms): 20 to 28 s each on one H100.", "PBEsol relaxation of a bulk metal in the DFT code (1 atoms): 7 s on 8 vCPUs (AMD EPYC).", "PBEsol relaxation of a clean slab, 2 runs (84 atoms): 74 to 905 s each on 16 vCPUs (Intel Xeon).", "PBEsol single point of a clean slab, with the search for lower states, in the DFT code (84 atoms): 479 s on 16 vCPUs (AMD EPYC).", "PBEsol states of a free atom in the DFT code (1 atoms): 65 s on 8 vCPUs (AMD EPYC).", "PBEsol points that settle a minimum, and its search for lower states, in the DFT code (85 atoms): 25 s on one H100.", "PBEsol points that settle a saddle, and its search for lower states, in the DFT code, 3 runs (85 atoms): 27 to 34 s each on one H100.", "RPBE relaxation of a bulk metal in the DFT code (1 atoms): 6 s on 8 vCPUs (AMD EPYC).", "RPBE relaxation of a clean slab, 2 runs (84 atoms): 24 to 613 s each on 16 vCPUs (Intel Xeon).", "RPBE single point of a clean slab, with the search for lower states, in the DFT code (84 atoms): 561 s on 16 vCPUs (Intel Xeon).", "RPBE states of a free atom in the DFT code (1 atoms): 41 s on 8 vCPUs (AMD EPYC).", "RPBE points that settle a minimum, and its search for lower states, in the DFT code (85 atoms): 27 s on one H100.", "RPBE points that settle a saddle, and its search for lower states, in the DFT code, 3 runs (85 atoms): 49 to 73 s each on one H100."]}